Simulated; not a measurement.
{"formula": "Y2CuAl", "space_group": "Amm2", "property": "electric field gradients and quadrupole couplings", "method": {"name": "r²SCAN", "program": "dft", "known_error": "These runs use the DFT code's usual PAW data, as the ground state did."}, "notes": ["The gradients are for atoms at rest. Vzz is the tensor's principal value of largest size. A coupling is the size of eQVzz/h, for the isotope's tabulated quadrupole moment Q (Stone, IAEA, INDC(NDS)-0833, 2021). A site's number counts its element's sites in the structure's order.", "The gradients are those of the magnetic state, whose order, uneven filling of the orbitals or slight distortion can give a site a gradient or an asymmetry that the structure's symmetry forbids. Where it makes a site's atoms differ, the largest is given. An NQR line leaves out the hyperfine field of that order, which would split it."], "caution": "Some of these results are doubtful; see the notes after them.", "values": {"sites": {"Y1": {"Vzz_1e21_V_per_m2": -2.61, "asymmetry": 0.68}, "Y2": {"Vzz_1e21_V_per_m2": -1.97, "asymmetry": 0.67}, "Cu": {"Vzz_1e21_V_per_m2": 6.12, "asymmetry": 0.24, "Vzz_axis": "along b", "isotope": "63Cu", "quadrupole_coupling_size_MHz": 32.6, "highest_NQR_line_MHz": 16.4}, "Al": {"Vzz_1e21_V_per_m2": 2.83, "asymmetry": 0.06, "isotope": "27Al", "quadrupole_coupling_size_MHz": 10.0, "highest_NQR_line_MHz": 3.01}}}, "structure": {"cell": {"a": 4.385, "b": 3.771, "c": 11.3}, "sites": [["Y", "2a", 0, 0, 0], ["Y", "2b", 0.5, 0, 0.2977], ["Cu", "2a", 0, 0, 0.7114], ["Al", "2b", 0.5, 0, 0.5834]], "relaxed_in": "r²SCAN", "starting_structure": "a calculated one from the Alexandria database"}, "ground_state": {"method": "r²SCAN", "program": "dft", "energy_above_hull_meV_per_atom": 58, "magnetic_order": "ferromagnetic", "kind_of_order_is_decided_in_this_method": false}, "notes_on_the_results": {"notes": ["By Löwdin's projections in the DFT code, Cu's d orbitals hold 9.69 electrons, and dxy + dx²−y² − (dxz + dyz)/2 − dz² is −0.03, with z along the axis of Vzz. These counts move charge from anions to cations, so they compare only between sites with like neighbours, and to about 0.03 electron. A positive imbalance makes Vzz more positive, but uneven p orbitals, which aren't counted, often outweigh it.", "At Y1, Y2 and Al, a coarser mesh of k-points may change the gradient by up to a quarter, or by 0.04 × 10²¹ V/m² where it is small.", "The remaining notes are on the crystal's structure and ground state.", "Another structure of this formula, one from Alexandria in space group P4/mmm, lies 22 meV per atom below the crystal.", "The magnetic order is undecided, since a rougher run with opposed spins, which are slight within the atomic spheres, ended near or below parallel spins and wasn't followed up. DFT often gives a metal weak moments that the real one lacks, so this one's may not be real."]}, "run_times": {"this_property": ["r²SCAN single point with electric field gradients (4 atoms, 10,584 k-points, spin-polarised): 3.2 min on 16 vCPUs (Intel Xeon).", "r²SCAN single point with electric field gradients on a coarser k-mesh as a check (4 atoms, 4,320 k-points, spin-polarised): 5.0 min on 4 vCPUs (Intel Xeon).", "r²SCAN single point (4 atoms, 2,160 k-points, spin-polarised): 2.3 min on 16 vCPUs (Intel Xeon).", "Together these used 1.8 vCPU-hours."]}}